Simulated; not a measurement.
{"formula": "Y2MgSn2", "space_group": "P4/mbm", "property": "plasma frequency and Fermi velocity", "method": {"name": "r²SCAN", "program": "The DFT code and BoltzTraP2 26.3.1", "known_error": "In our tests on 28 metals, its plasma frequencies missed the measured ones by 13% in the median and were mostly too high, most of all in the magnets Fe and FeSn, at 1.7 and 2.6 times the measured."}, "notes": ["BoltzTraP2 interpolated the bands from 210 irreducible k-points. The sums over the Fermi surface are at 300 K, without spin–orbit coupling. The plasma frequency is Drude's, unscreened. All electrons are taken to have one mean free path λ, which isn't calculated. Correlations that make electrons heavier are left out."], "structure": {"cell": {"a": 7.662, "c": 4.502}, "sites": [["Y", "4g", 0.1749, 0.6749, 0], ["Mg", "2b", 0, 0, 0.5], ["Sn", "4h", 0.3691, 0.8691, 0.5]], "relaxed_in": "r²SCAN", "starting_structure": "a calculated one, made by putting other elements into a structure from the Materials Project or the Crystallography Open Database and relaxing it with the learned potential PET-OMat"}, "values": {"plasma_frequency_eV": 2.71, "rms_fermi_velocity_1e5_m_per_s": 4.97, "resistivity_times_mean_free_path_1e-16_ohm_m2": 34.7, "lowest_plasma_frequency_eV": 2.5, "highest_plasma_frequency_eV": 3.08, "resistivity_times_mean_free_path_along_best_axis_1e-16_ohm_m2": 26.3, "resistivity_times_mean_free_path_along_worst_axis_1e-16_ohm_m2": 41.3}, "ground_state": {"method": "r²SCAN", "program": "dft", "energy_above_hull_meV_per_atom": 15, "magnetic_order": "none"}, "notes_on_the_results": {"notes": ["The plasma frequency is 2.50 eV in the ab plane and 3.08 along c, with a root mean square of 2.71. On their own k-mesh, these sums have 0.30 states per eV and atom at the Fermi level.", "The resistivity times λ is 41.3 × 10⁻¹⁶ Ω m² in the ab plane and 26.3 along c, with a harmonic mean of 34.7."]}, "run_times": {"this_property": ["r²SCAN single point with band energies (10 atoms, 160 k-points, bands at 40 k-points): 16 s on 4 vCPUs (AMD EPYC).", "r²SCAN single point with band energies, 4 runs (10 atoms, 160 k-points): from 9 s (bands at 90 k-points) to 17 s (bands at 320 k-points) on 16 vCPUs (AMD EPYC), summing to 52 s.", "BoltzTraP2, band interpolation and Boltzmann transport, 3 runs (10 atoms, 5 bands): from 3 s (40 irreducible k-points) to 3 s (210 irreducible k-points) on 4 vCPUs (AMD EPYC), summing to 9 s.", "Together these used 16 vCPU-minutes."]}}